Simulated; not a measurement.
{"formula": "La4Ag3Zn2", "space_group": "P-3m1", "property": "relaxed structure and formation energy", "method": {"name": "r²SCAN", "program": "dft", "known_error": "On alloys and other crystals with few anions or none in our tests, it missed measured formation enthalpies by 0.05 eV per atom and volumes by 1.5% on average. Its competing phases and elements may have used any of our builds. Put on one zero, their energies agreed within 0.13 meV per atom in nine of ten, but about one magnetic run in fifty ended in another state."}, "notes": ["A learned potential took the relaxation's first steps, and DFT finished it. No distortion of lower symmetry was looked for, except any that an order of spins or orbitals brings, so the crystal may be unstable against one.", "The hull is built from a list of measured and predicted phases of these elements, in the same method. Most of those were relaxed by a learned potential and then loosely by DFT, which in a few left the potential's cell as it was.", "In our tests the cohesive energies of 22 transition metals missed by 0.4 eV per atom on average, and a compound carries its elements' errors in proportion.", "The states at the Fermi level are averaged over about 0.1 eV.", "A label such as La1 counts that element's sites, in the structure's order.", "The formation energy is relative to double hcp La, fcc Ag and hcp Zn.", "Our list of phases has no other structure of this formula, so none was compared."], "values": {"formation_energy_eV_per_atom": -0.232, "energy_above_hull_meV_per_atom": 80, "cohesive_energy_eV_per_atom": 3.26, "band_gap_eV": 0.0, "states_at_fermi_level_per_eV_per_atom": 0.76, "unenhanced_sommerfeld_coefficient_mJ_per_K2_per_mol_of_atoms": 1.8, "density_g_per_cm3": 7.29, "volume_Å3_per_atom": 25.57, "magnetic_order": "none", "dimensions_of_bonding": 3, "is_polar": false, "nearest_neighbours_Å": {"Ag–Zn": 2.74, "La–La": 3.07, "La–Zn": 3.18, "La–Ag": 3.21}, "neighbours": {"La1": "4 La (1 at 3.07 and 3 at 3.75 Å), 3 Zn at 3.25 Å and 7 Ag (1 at 3.34 and 6 at 3.38 Å)", "La2": "4 Zn (3 at 3.18 and 1 at 3.23 Å), 4 Ag (3 at 3.21 and 1 at 3.77 Å) and 6 La (3 at 3.73 and 3 at 3.75 Å)", "Ag1": "8 La (6 at 3.21 and 2 at 3.34 Å)", "Ag2": "1 Zn at 2.74 Å, 3 Ag at 3.01 Å and 7 La (6 at 3.38 and 1 at 3.77 Å)", "Zn": "1 Ag at 2.74 Å and 7 La (3 at 3.18, 1 at 3.23 and 3 at 3.25 Å)"}, "lowest_mixture_of_other_formulas": [{"formula": "LaAg", "space_group": "Pnma", "share_of_atoms": 0.667, "formation_energy_eV_per_atom": -0.268, "structure_is_by_analogy": true}, {"formula": "LaZn2", "space_group": "Imma", "share_of_atoms": 0.333, "formation_energy_eV_per_atom": -0.4, "structure_is_from": "the Materials Project"}], "energy_above_that_mixture_meV_per_atom": 80}, "structure": {"cell": {"a": 5.22, "c": 9.75}, "sites": [["La", "2c", 0, 0, 0.3427], ["La", "2d", "1/3", "2/3", 0.1131], ["Ag", "1a", 0, 0, 0], ["Ag", "2d", "1/3", "2/3", 0.4999], ["Zn", "2d", "1/3", "2/3", 0.7814]], "relaxed_in": "r²SCAN", "before_relaxation": {"source": "a calculated one from the Alexandria database", "space_group": "P-3m1", "cell": {"a": 5.238, "c": 9.787}, "sites": [["La", "2c", 0, 0, 0.3421], ["La", "2d", "1/3", "2/3", 0.1119], ["Ag", "1a", 0, 0, 0], ["Ag", "2d", "1/3", "2/3", 0.495], ["Zn", "2d", "1/3", "2/3", 0.7798]]}}, "notes_on_the_results": {"notes": ["No lower state came from starting with parallel or opposed spins."]}, "run_times": {"relaxation_and_ground_state": ["The learned potential PET-MAD, first guess at the structure, which DFT may not use (9 atoms): 10 s on 4 vCPUs (Intel Xeon).", "r²SCAN single point, 9 runs (9 atoms): from 10 s (196 k-points, light settings) to 32 s (196 k-points, spin-polarised, light settings) on 4 vCPUs (AMD EPYC), summing to 3.0 min.", "r²SCAN single point, 2 runs (18 atoms, 98 k-points, spin-polarised, light settings): 14 to 15 s each on 16 vCPUs (AMD EPYC).", "r²SCAN relaxation (9 atoms, 196 k-points, 6 steps): 11 s on 16 vCPUs (AMD EPYC).", "r²SCAN single point with band energies (9 atoms, 243 k-points, bands at 139 k-points): 12 s on 16 vCPUs (AMD EPYC).", "Together these used 27 vCPU-minutes."]}}